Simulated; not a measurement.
{"formula": "C6H9Cl3O", "space_group": "P2_1/c", "property": "band gap", "method": {"name": "HSE06, without phonons or spin–orbit coupling, but for the values that name the coupling", "program": "dft", "known_error": "In our tests on crystals of molecules or rare-gas atoms, HSE06's gap was 2 to 4.6 eV narrower than our G₀W₀'s and 3.8 narrower than one measured band gap, though 0.3 above one edge of absorption."}, "notes": ["HSE06's band edges were sought on its k-mesh, at points where the ground state's bands lie at or near their edges, and where its own levels pointed to a narrower gap. So a place that symmetry doesn't fix is usually taken from those bands, and is only rough.", "Coordinates of k are in the reciprocal axes of the conventional cell."], "caution": "The crystal's structure or ground state is in some doubt; see the notes after the results.", "structure": {"cell": {"a": 9.745, "b": 9.215, "c": 12.07, "beta": 127.33}, "sites": [["C", "4e", 0.1279, 0.1722, 0.3944], ["C", "4e", 0.1931, 0.1866, 0.9749], ["C", "4e", 0.2077, 0.1527, 0.3198], ["C", "4e", 0.2315, 0.679, 0.0565], ["C", "4e", 0.2819, 0.1982, 0.8276], ["C", "4e", 0.3383, 0.1387, 0.9685], ["H", "4e", 0.0846, 0.1101, 0.9178], ["H", "4e", 0.1151, 0.1065, 0.2161], ["H", "4e", 0.1106, 0.629, 0.0224], ["H", "4e", 0.1818, 0.1282, 0.7434], ["H", "4e", 0.2274, 0.1992, 0.0788], ["H", "4e", 0.3124, 0.0733, 0.3812], ["H", "4e", 0.358, 0.0217, 0.9778], ["H", "4e", 0.3882, 0.2035, 0.8206], ["H", "4e", 0.4595, 0.1898, 0.0529], ["O", "4e", 0.0277, 0.0892, 0.3899], ["Cl", "4e", 0.2239, 0.723, 0.9105], ["Cl", "4e", 0.2586, 0.6609, 0.6504], ["Cl", "4e", 0.3997, 0.5542, 0.1662]], "relaxed_in": "r²SCAN+rVV10", "starting_structure": "a measured one from the Crystallography Open Database"}, "values": {"band_gap_eV": 5.31, "gap_type": "indirect, but nearly direct", "valence_top_at": "Γ", "conduction_bottom_at": "zone-boundary point k = (0, 0.5, 0)", "least_direct_gap_eV": 5.33, "least_direct_gap_at": "near k = (0, 0.44, 0)", "band_gap_with_spin_orbit_eV": 5.31}, "ground_state": {"method": "r²SCAN+rVV10", "program": "dft", "energy_above_hull_meV_per_atom": 181, "band_gap_eV": 3.94, "magnetic_order": "none"}, "notes_on_the_results": {"notes": ["Spin–orbit coupling doesn't change the gap in r²SCAN on this structure, and so is taken not to change HSE06's.", "The remaining notes are on the crystal's structure and ground state.", "The crystal's relaxation moved far from the starting structure.", "Its volume ends 8% smaller than in the measured structure from which it began. The calculation leaves out thermal and zero-point expansion."]}, "run_times": {"this_property": ["HSE06 single point with band energies (76 atoms, 6 k-points, bands at 8 k-points): 22 s on 32 vCPUs (AMD EPYC).", "r²SCAN single point, 2 runs (76 atoms): 7 s (12 k-points) and 23 s (40 k-points) on 16 vCPUs (Intel Xeon).", "r²SCAN single point with band energies, 3 runs (76 atoms, 12 k-points): from 6 s (bands at 9 k-points) to 43 s (bands at 59 k-points) on 16 vCPUs, summing to 72 s.", "r²SCAN+SOC single point with band energies (76 atoms, 12 k-points, with a search for the band edges over many further k-points): 57 s on 16 vCPUs (Intel Xeon).", "Together these used 54 vCPU-minutes.", "Of these, the runs added for a study of the band edges with spin–orbit coupling (methods run: r²SCAN, r²SCAN+SOC) used 42 vCPU-minutes.", "A calculation may also rest on runs that weren't added for it."]}}